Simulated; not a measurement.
{"formula": "C14H18Br2I2N2", "space_group": "P-1", "property": "band gap", "method": {"name": "HSE06, without phonons or spin–orbit coupling, but for the values that name the coupling", "program": "dft", "known_error": ""}, "notes": ["HSE06's band edges were sought on its k-mesh, at points where the ground state's bands lie at or near their edges, and where its own levels pointed to a narrower gap. So a place that symmetry doesn't fix is usually taken from those bands, and is only rough.", "The change that spin–orbit coupling makes to the gap is from HSE06 made self-consistent with it.", "Coordinates of k are in the reciprocal axes of the conventional cell."], "values": {"band_gap_eV": 3.5, "gap_type": "indirect, but nearly direct", "valence_top_at": "zone-boundary point k = (−0.5, 0.5, 0.5)", "conduction_bottom_at": "near k = (0.22, −0.2, 0.36)", "least_direct_gap_eV": 3.52, "least_direct_gap_at": "zone-boundary point k = (0, 0, 0.5)", "band_gap_with_spin_orbit_eV": 3.33, "least_direct_gap_with_spin_orbit_eV": 3.34}, "structure": {"cell": {"a": 7.444, "b": 8.185, "c": 8.649, "alpha": 99.4, "beta": 102.04, "gamma": 114.75}, "sites": [["C", "2i", 0.1278, 0.7127, 0.1642], ["C", "2i", 0.1781, 0.3334, 0.3461], ["C", "2i", 0.1703, 0.8715, 0.3028], ["C", "2i", 0.1978, 0.1717, 0.3896], ["C", "2i", 0.238, 0.8732, 0.4657], ["C", "2i", 0.2692, 0.1784, 0.5535], ["C", "2i", 0.2869, 0.0272, 0.5924], ["H", "2i", 0.035, 0.3576, 0.9122], ["H", "2i", 0.017, 0.2944, 0.2809], ["H", "2i", 0.162, 0.6105, 0.212], ["H", "2i", 0.2227, 0.7622, 0.0842], ["H", "2i", 0.2325, 0.4462, 0.4583], ["H", "2i", 0.2708, 0.3837, 0.265], ["H", "2i", 0.2546, 0.7543, 0.4914], ["H", "2i", 0.3079, 0.3025, 0.6482], ["H", "2i", 0.3399, 0.03, 0.7202], ["N", "2i", 0.1473, 0.0184, 0.2686], ["I", "1a", 0, 0, 0], ["I", "1e", 0.5, 0.5, 0], ["Br", "2i", 0.3702, 0.6833, 0.8054]], "relaxed_in": "r²SCAN+rVV10", "starting_structure": "a measured one from the Crystallography Open Database"}, "ground_state": {"method": "r²SCAN+rVV10", "program": "dft", "energy_above_hull_meV_per_atom": 171, "band_gap_eV": 2.71, "band_gap_with_spin_orbit_eV": 2.55, "magnetic_order": "none"}, "notes_on_the_results": {"notes": ["At their nearest, the two edges' k-points lie 0.30 Å⁻¹ apart."]}, "run_times": {"this_property": ["HSE06 single point with band energies (38 atoms, 3×3×3 k-mesh, bands at 9 k-points): 50 s on 32 vCPUs (AMD EPYC).", "HSE06 single point with band energies (38 atoms, 12 k-points, bands at 3 k-points): 18 s on 16 vCPUs (AMD EPYC).", "HSE06+SOC single point with band energies (38 atoms, 12 k-points, bands at 3 k-points): 2.0 min on 32 vCPUs (AMD EPYC).", "Together these used 95 vCPU-minutes."]}}